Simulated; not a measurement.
{"subject": "Diffusion of one Au adatom on Cu(111)", "series": ["Adatoms on Cu(111), in which the adatom changes", "Au adatoms on metals' close-packed faces, in which the substrate's metal changes"], "substrate": "The cell has Cu₆₄ and one adatom, in 10.07 × 10.07 Å at 60°, and is 21.7 Å high. It was cut from the fcc crystal (a = 3.561 Å in r²SCAN+rVV10), with close-packed rows along x, and its lowest 32 atoms are held. The clean slab was relaxed in each semilocal method, also from one random shake, which found nothing lower by over 0.02 eV. No other reconstruction was tried, whatever the real face does.", "method": {"r²SCAN+rVV10": "Plane-wave PAW in the DFT code, with a cutoff of 450 eV (the middle of a smooth one), 3 × 3 k-points centred on Γ, Gaussian smearing of 0.15 eV extrapolated to zero, and a dipole correction. Sites and saddles were run without spin, unless a test of each found a lower magnetic state. Each site and saddle is converged to 0.03 eV/Å on DFT's own forces, and each saddle's DFT curvature along its path is negative or nearly zero, unless a doubt says otherwise. Forces had an SCF tolerance of 1e-6 eV an atom, which is looser than the default. Each energy had the default, and the program's search for lower electronic states.", "PBEsol": "Converged in the same way at its own lattice constant (+0.1%), with a cutoff of 420 eV. Its points began at r²SCAN+rVV10's, and it had no search of its own for other sites or paths.", "RPBE": "Converged in the same way at its own lattice constant (+3.2%), with a cutoff of 420 eV. Its points began at r²SCAN+rVV10's, and it had no search of its own for other sites or paths.", "search": "The learned potential PET-MAD-S v1.6.0, corrected to this case's 9 r²SCAN+rVV10 points, proposed the structures. From 6 unlike places it found 2 sites and traced 1 path between sites, and 4 exchanges with one surface atom, of which DFT followed the lowest if it came within about 0.6 eV of the hops. Every energy here is DFT's, but which sites a saddle joins, and the stability of each point in other directions, rest on that corrected potential. An exchange that DFT didn't follow can still end far below the adatom's lowest site.", "left_out": "The energies have no zero-point or thermal part, and no spin–orbit coupling. The cell is neutral, and the surface has no defects but those named."}, "known_errors": ["Against 87 measured barriers on flat faces, mostly of metals, r²SCAN+rVV10's median error is 26% (0.08 eV), more often too high than too low, which misses our mark of 20%. Between cases that share an adatom or a substrate and differ by over 0.1 eV, it has the right order in 169 of 186 pairs, with a mean error of 47% of the mean difference. The measurements have errors too, and those of different laboratories sometimes differ severalfold. On the 67 that all three have, the median errors are 25% in r²SCAN+rVV10, 26% in PBEsol and 19% in RPBE.", "Against 26 measured adsorption energies of metal atoms, nearly all on metals, r²SCAN+rVV10's median error is 26% (0.53 eV; always guessing the measured median gives 15%), and it binds too strongly in 21. That misses our mark of 10%.", "A harder search from other starts, begun on another potential, was made for 24 random cases of this sort. It changed none of 31 barriers by over 0.03 eV, and 2 more had a value in only one of the searches. Rearranged structures are only met by chance, and it met one over 0.1 eV below the usual search's lowest in 1 of those cases. In one its lowest site was 1.6 eV (20%) higher.", "In 15 random cases on flat metals, two more layers with a finer k-mesh and more vacuum changed barriers by a mean of 0.01 eV (2% of their mean size) and at most 0.03 eV, and adsorption energies by a mean of 0.04 eV (1% or less of their mean size) and at most 0.14 eV. In 1 case the larger cell gave no barrier. In one more the two cells' lowest sites were unlike structures, 2.8 eV apart.", "In 11 random cases on flat metals, a wider cell changed barriers by a mean of 0.01 eV (3% of their mean size) and at most 0.07 eV, and adsorption energies by a mean of 0.04 eV (1% of their mean size) and at most 0.11 eV. In one more the two cells' lowest sites were unlike structures, 1.1 eV apart."], "meanings": "An adsorption energy is from the clean slab and the free atom, and is negative where the atom binds. A barrier for hopping is the highest saddle on the lowest route that was found from the adatom's lowest site to a copy of it, less that site's energy. A structure counts as rearranged, and not as a site, if an atom of the slab has left its place, or if the adatom lies over 2 Å below where it would touch the slab from above (by covalent radii).", "energies_eV": {"barrier for hopping, in the easiest direction": {"r²SCAN+rVV10": 0.063, "PBEsol": 0.063, "RPBE": 0.061}, "adsorption energy": {"r²SCAN+rVV10": -3.461, "PBEsol": -3.322, "RPBE": -2.457}}, "agreement_between_methods": ["The barrier for hopping spans 0.002 eV among these 3 methods, or 3% of their mean size.", "The adsorption energy spans 1.004 eV among these 3 methods, or 33% of their mean size.", "They agree on the sign of each energy that more than one of them gives."], "rates_per_second": {"about": "At 25, 100, 250 and 400 °C, for crossing one copy of that saddle from the site that its barrier counts from, by transition-state theory with no tunnelling or recrossing. Every method takes r²SCAN+rVV10's prefactors, which treat the adatom alone, on a held slab, as a quantum harmonic oscillator. The prefactors haven't been checked against measurements, and an error of 0.1 eV in a barrier changes a rate 49-fold at 25 °C and 5.6-fold at 400 °C.", "hopping, in the easiest direction": {"prefactor": "1.2e12, 1.2e12, 1.2e12, 1.2e12 (from vibrations of 1.6, 1.6 and 3.6 THz at the site, and 2.1 and 3.6 THz across the saddle)", "note": "The barrier is under 3 kT from 25 °C in r²SCAN+rVV10, PBEsol and RPBE. The motion is then no longer by separate hops, and the rate is only a scale.", "r²SCAN+rVV10": "1.0e11, 1.6e11, 2.9e11, 3.9e11", "PBEsol": "1.0e11, 1.6e11, 2.9e11, 3.9e11", "RPBE": "1.1e11, 1.7e11, 3.0e11, 4.1e11", "fastest_over_slowest": "1.1, 1.1, 1, 1"}}, "routes_in_r²SCAN+rVV10": {"barrier for hopping, in the easiest direction": "Routes of this height span the whole plane. On the corrected potential one of them has 2 moves, of 1.5 and 1.5 Å, and advances by (-1.3, -2.2) Å."}, "sites_and_saddles_in_r²SCAN+rVV10": {"lowest site": {"place": "an fcc hollow (above no atom of the second layer)", "nearest_neighbours_A": "3 Cu at 2.50", "height_over_the_clean_slab's_outermost_atom_A": 2.0, "most_displaced_atom_of_the_slab": "Cu, by 0.05 Å", "adatom's_Bader_charge_e": -0.32, "adatom's_Hirshfeld_moment_muB": 0.0, "change_in_the_work_function_eV": -0.2, "atoms_around_the_adatom_A": "Au 0.00 0.00 0.00; Cu -1.30 -0.75 -2.00; Cu 0.00 1.50 -2.00; Cu 1.30 -0.75 -2.00; Cu 0.00 -2.91 -1.98; Cu -2.52 1.46 -1.98; Cu 2.52 1.46 -1.98"}, "saddle of the hop": {"energy_over_the_lowest_site_eV": 0.063, "place": "a bridge", "nearest_neighbours_A": "2 Cu at 2.45, 1 Cu at 2.83, 1 Cu at 2.87", "height_over_the_clean_slab's_outermost_atom_A": 1.98, "most_displaced_atom_of_the_slab": "Cu, by 0.11 Å", "adatom's_Bader_charge_e": -0.32, "adatom's_Hirshfeld_moment_muB": 0.0, "change_in_the_work_function_eV": -0.19, "adatom's_rough_share_of_the_motion_along_the_path": 0.96, "atoms_around_the_adatom_A": "Au 0.00 0.00 0.00; Cu -1.35 0.02 -2.04; Cu 1.35 0.02 -2.04; Cu 0.00 -2.11 -1.89; Cu 0.00 2.16 -1.90; Cu 2.54 -2.17 -1.98; Cu -2.54 -2.17 -1.98; Cu 2.53 2.22 -1.98; Cu -2.53 2.22 -1.98; Cu 0.00 -0.70 -4.03"}, "other site 1": {"energy_over_the_lowest_site_eV": 0.017, "place": "an hcp hollow (above an atom of the second layer)", "nearest_neighbours_A": "3 Cu at 2.50", "height_over_the_clean_slab's_outermost_atom_A": 2.01, "most_displaced_atom_of_the_slab": "Cu, by 0.04 Å", "adatom's_Bader_charge_e": -0.32, "adatom's_Hirshfeld_moment_muB": 0.0, "change_in_the_work_function_eV": -0.2, "atoms_around_the_adatom_A": "Au 0.00 0.00 0.00; Cu -1.29 0.75 -2.01; Cu 0.00 -1.49 -2.01; Cu 1.30 0.75 -2.01; Cu -2.52 -1.46 -2.00; Cu 0.00 2.91 -2.00; Cu 2.52 -1.46 -2.00; Cu 0.00 0.00 -4.05"}}, "clean_surface": {"work_function_eV": {"r²SCAN+rVV10": 4.93, "PBEsol": 4.93, "RPBE": 4.6}, "top_layer's_d_band_centre_from_the_Fermi_level_eV": {"r²SCAN+rVV10": {"Cu": -2.63}}}, "free_atom": {"moment_muB": {"r²SCAN+rVV10": 1.0, "PBEsol": 1.0, "RPBE": 1.0}}, "run_times": ["r²SCAN+rVV10 relaxation of a bulk metal in the DFT code (1 atoms): 8 s on 8 vCPUs (AMD EPYC).", "r²SCAN+rVV10 relaxation of a clean slab (64 atoms): 268 s on 16 vCPUs (AMD EPYC).", "search for sites and paths on the learned potential PET-MAD-S v1.6.0 (65 atoms): 204 s on 8 vCPUs (AMD EPYC).", "r²SCAN+rVV10 single points that steer the search in the DFT code, 2 runs (65 atoms): 32 to 146 s each on 16 vCPUs (AMD EPYC).", "search for sites and paths on the learned potential PET-MAD-S v1.6.0, corrected to the DFT points so far, 2 runs (65 atoms): 165 to 351 s each on 8 vCPUs (AMD EPYC).", "r²SCAN+rVV10 points that settle a minimum, and its search for lower states, in the DFT code, 2 runs (65 atoms): 360 to 419 s each on 16 vCPUs (AMD EPYC, Intel Xeon).", "r²SCAN+rVV10 points that settle a saddle, and its search for lower states, in the DFT code (65 atoms): 772 s on 16 vCPUs (Intel Xeon).", "r²SCAN+rVV10 single point of a clean slab, with the search for lower states, in the DFT code (64 atoms): 239 s on 16 vCPUs (AMD EPYC).", "r²SCAN+rVV10 states of a free atom in the DFT code (1 atoms): 21 s on 8 vCPUs (AMD EPYC).", "r²SCAN+rVV10 single points for the adatom's vibrations in the DFT code, 2 runs (65 atoms): 324 to 485 s each on 16 vCPUs (AMD EPYC 9755, Intel Xeon).", "PBEsol relaxation of a bulk metal in the DFT code (1 atoms): 7 s on 8 vCPUs (AMD EPYC).", "PBEsol relaxation of a clean slab, 2 runs (64 atoms): 11 to 136 s each on 16 vCPUs (AMD EPYC).", "PBEsol single point of a clean slab, with the search for lower states, in the DFT code (64 atoms): 141 s on 16 vCPUs (AMD EPYC).", "PBEsol states of a free atom in the DFT code (1 atoms): 10 s on 8 vCPUs (AMD EPYC).", "PBEsol points that settle a minimum, and its search for lower states, in the DFT code, 2 runs (65 atoms): 176 to 308 s each on 16 vCPUs (Intel Xeon).", "PBEsol points that settle a saddle, and its search for lower states, in the DFT code (65 atoms): 219 s on 16 vCPUs (AMD EPYC).", "RPBE relaxation of a bulk metal in the DFT code (1 atoms): 6 s on 8 vCPUs (AMD EPYC).", "RPBE relaxation of a clean slab, 2 runs (64 atoms): 14 to 157 s each on 16 vCPUs (AMD EPYC).", "RPBE single point of a clean slab, with the search for lower states, in the DFT code (64 atoms): 157 s on 16 vCPUs (AMD EPYC).", "RPBE states of a free atom in the DFT code (1 atoms): 9 s on 8 vCPUs (AMD EPYC).", "RPBE points that settle a minimum, and its search for lower states, in the DFT code, 2 runs (65 atoms): 209 to 507 s each on 16 vCPUs (Intel Xeon).", "RPBE points that settle a saddle, and its search for lower states, in the DFT code (65 atoms): 159 s on 16 vCPUs (AMD EPYC)."]}